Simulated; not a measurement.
{"formula": "Zn2SeS", "space_group": "P3m1", "property": "large polarons", "method": {"name": "r²SCAN, by Fröhlich's model and Feynman's solution of it, from the band masses, the Born charges and the vibrations at Γ", "program": "dft", "known_error": "In our tests on six simple semiconductors and halides, the electrons' coupling lay within 20% of the value that follows from measurements in five (listed by Devreese, arXiv:cond-mat/0004497) and was half of it in CuCl (whose measured phonon we took from memory), and holes, edges of d or f bands and compounds of Pb, Bi or Po weren't tested."}, "notes": ["Spin–orbit coupling is left out. Where the edge is made of the p, d or f levels of Se, it can change a mass severalfold, and the other values change with the mass.", "Masses are in electron masses, at the polar phonons' energy from each band edge, and α is the Fröhlich coupling. The model leaves out short-range forces, which can trap a carrier whatever its α.", "The remaining notes are on the crystal's structure and ground state.", "The gap in r²SCAN is typically 20 to 30% too narrow, by our tests."], "caution": "The crystal's structure or ground state is in some doubt; see the notes after the results.", "structure": {"cell": {"a": 3.903, "c": 6.411}, "sites": [["Zn", "1a", 0, 0, 0], ["Zn", "1b", "1/3", "2/3", 0.4775], ["Se", "1a", 0, 0, 0.6166], ["S", "1b", "1/3", "2/3", 0.1136]], "relaxed_in": "r²SCAN", "starting_structure": "a calculated one from the Open Quantum Materials Database"}, "values": {"electron_frohlich_coupling": 0.476, "electron_polaron_binding_meV": 17, "electron_polaron_mass_m_e": 0.19, "hole_frohlich_coupling": 0.992, "hole_polaron_binding_meV": 36, "hole_polaron_mass_m_e": 1.0, "mean_longitudinal_polar_phonon_meV": 36}, "ground_state": {"method": "r²SCAN", "program": "dft", "energy_above_hull_meV_per_atom": 16, "magnetic_order": "none"}, "notes_on_the_results": {"notes": ["ε∞ is 5.84 and ε₀ is 8.91, and 1/ε∞ − 1/ε₀, as a mean over directions, is 0.0591. The longitudinal polar modes that screen most lie between 28 and 41 meV.", "Electrons, at Γ: the conductivity mass is 0.17, and α uses ⟨√m⟩² = 0.17. Summed over the polar modes, α is 0.48, and with a mean phonon of 36 meV the length √(ħ/2mω) is 24.7 Å. The polaron is bound by 17.4 meV, and its mass is 0.19.", "Holes, at Γ: the conductivity mass is 0.85, and α uses ⟨√m⟩² = 0.74, over 2 bands. Summed over the polar modes, α is 0.99, and with a mean phonon of 36 meV the length √(ħ/2mω) is 11.9 Å. The polaron is bound by 36.4 meV, and its mass is 1.0. With the band's anisotropy, the coupling is taken to add to the polaron's mass as α = 1.16 would in a round band. By direction and band, the masses run from about 0.15 to 1.9 or more, so one mass stands for them only roughly.", "The remaining notes are on the crystal's structure and ground state.", "Another structure of this formula, one from the Materials Project in space group P-4m2, lies 6 meV per atom below the crystal."]}, "run_times": {"this_property": ["r²SCAN DFPT Γ-point phonons, permittivity and Born charges with their ground state (4 atoms, 240 k-points, 240-point k-mesh for the density and further k-points of its own for the field's response): 36 s on 4 vCPUs (AMD EPYC).", "r²SCAN single point with band energies (4 atoms, 144 k-points, bands at 56 k-points): 6 s on 4 vCPUs (AMD EPYC).", "Together these used 2.8 vCPU-minutes."]}}